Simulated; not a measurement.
{"formula": "TlAgCa2Br6", "space_group": "R3", "property": "refractive index and optical absorption", "method": {"name": "r²SCAN+rVV10 by independent particles, moved to HSE06's gap, without excitons, local fields, phonons or spin–orbit coupling", "program": "dft", "known_error": "In our tests on 54 crystals with direct gaps over 1.2 eV, it missed the refractive index measured below the gap by 3% on average, while Abbe numbers were about a quarter too high, and absorption near the edge was often only half the measured."}, "notes": ["If p, d or f levels of Tl form a band edge, spin–orbit coupling mixes them, which can brighten a weak or forbidden transition, though not one that parity forbids, and can shrink the spread between polarisations.", "The onsets share the error of HSE06's gap. In our tests on ten halides of Tl or Pb, HSE06 without spin–orbit coupling missed the measured gap by 0.3 eV on average, either way.", "In our tests on five halides of Tl or Pb, HSE06's gap with the coupling was 0.4 to 1.0 eV narrower than the measured one.", "Coordinates of k are in the reciprocal axes of the conventional cell.", "The remaining notes are on the crystal's structure and ground state.", "r²SCAN+rVV10 puts Cu's and Ag's filled d levels too high, so such a compound's gap is typically 1 to 2 eV too narrow, and can close.", "With spin–orbit coupling a gap in r²SCAN+rVV10 is usually too narrow, so it needn't be nearer the real one than the gap without."], "caution": "Some of these results are doubtful; see the notes after them.", "values": {"refractive_index_at_long_wavelengths": 1.91, "electronic_permittivity": 3.64, "refractive_index_at_589_nm": 1.96, "refractive_index_at_589_nm_by_polarisation": {"across c": 1.97, "along c": 1.94}, "birefringence_at_long_wavelengths": 0.028, "birefringence_at_589_nm": 0.031, "abbe_number": 25, "onset_of_direct_absorption_at_1_per_μm_eV": 4.47, "onset_above_band_gap_eV": 0.08, "onset_of_direct_absorption_at_10_per_μm_eV": 4.88, "direct_absorption_at_589_nm_per_μm": 0, "efficiency_of_an_ideal_solar_cell_0.5_μm_thick_by_direct_absorption_percent": 0.0}, "structure": {"cell": {"a": 7.48, "c": 19.711}, "sites": [["Tl", "3a", 0, 0, 0], ["Ag", "3a", 0, 0, 0.4799], ["Ca", "3a", 0, 0, 0.282], ["Ca", "3a", 0, 0, 0.7924], ["Br", "9b", 0.0076, 0.3496, 0.5419], ["Br", "9b", 0.0127, 0.5998, 0.0442]], "relaxed_in": "r²SCAN+rVV10", "starting_structure": "a calculated one from the Alexandria database"}, "ground_state": {"method": "r²SCAN+rVV10", "program": "dft", "energy_above_hull_meV_per_atom": 51, "magnetic_order": "none"}, "notes_on_the_results": {"notes": ["Every transition is moved up by 0.61 eV, which makes the least direct gap 4.47 eV, as in HSE06. The band gap in HSE06 is 4.38 eV, and without phonons nothing is absorbed between the two.", "The transition across r²SCAN+rVV10's least direct gap, at a point near k = (0.09, −0.07, 1.5), is weak: its Kane energy 2|p|²/m is 0.55 eV, as a mean over polarisations (0.06 across c and 1.5 along c). The first transition at that point whose mean Kane energy is 1 eV or more lies 1.04 eV higher.", "Some polarisation reaches 1 per μm at 4.47 eV, and at 4.57 eV all of them do, a spread of 0.11 eV. By axis, it is first reached at 4.57 eV across c and 4.47 eV along c.", "Up to 11 eV, the mean ε₂, smoothed by 0.1 eV, has a peak of 5.2 at 6.6 eV.", "Spin–orbit coupling, which is left out, narrows the least direct gap by 0.16 eV, and may move the onsets by as much."]}, "run_times": {"this_property": ["HSE06 single point with band energies (10 atoms, 16 k-points, bands at 5 k-points): 12 s on 16 vCPUs (AMD EPYC).", "r²SCAN+rVV10 single point with independent-particle optics (10 atoms, 4×4×4 k-mesh, 113 bands, k·p interpolation between the k-points): 78 s on 4 vCPUs (Intel Xeon).", "r²SCAN+rVV10 single point with independent-particle optics (10 atoms, 4×4×4 k-mesh, 1 k-point for the optics, 37 empty bands): 71 s on 4 vCPUs (Intel Xeon).", "Together these used 13 vCPU-minutes."]}}